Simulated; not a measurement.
{"formula": "LaRuGa", "space_group": "C2/m", "property": "relaxed structure and formation energy", "method": {"name": "r²SCAN", "program": "dft", "known_error": "On alloys and other crystals with few anions or none in our tests, it missed measured formation enthalpies by 0.05 eV per atom and volumes by 1.5% on average. Its competing phases and elements may have used any of our builds. Put on one zero, their energies agreed within 0.13 meV per atom in nine of ten, but about one magnetic run in fifty ended in another state."}, "notes": ["A learned potential took the relaxation's first steps, and DFT finished it. No distortion of lower symmetry was looked for, except any that an order of spins or orbitals brings, so the crystal may be unstable against one.", "The hull is built from a list of measured and predicted phases of these elements, in the same method. Most of those were relaxed by a learned potential and then loosely by DFT, which in a few left the potential's cell as it was.", "In our tests the cohesive energies of 22 transition metals missed by 0.4 eV per atom on average, and a compound carries its elements' errors in proportion.", "The states at the Fermi level are averaged over about 0.1 eV.", "The formation energy is relative to double hcp La, hcp Ru and α-Ga."], "values": {"formation_energy_eV_per_atom": -0.543, "energy_above_hull_meV_per_atom": 58, "cohesive_energy_eV_per_atom": 4.9, "band_gap_eV": 0.0, "states_at_fermi_level_per_eV_per_atom": 0.62, "unenhanced_sommerfeld_coefficient_mJ_per_K2_per_mol_of_atoms": 1.45, "density_g_per_cm3": 7.88, "volume_Å3_per_atom": 21.75, "magnetic_order": "none", "dimensions_of_bonding": 3, "is_polar": false, "nearest_neighbours_Å": {"La–Ru": 2.52, "Ru–Ga": 2.55}, "neighbours": {"La": "5 Ru (2 at 2.52 to 2.77 and 3 at 3.36 to 3.44 Å, the nearest two 152° apart), 7 Ga at 3.32 to 3.65 Å and 4 La (1 at 3.62, 2 at 3.73 and 1 at 3.85 Å)", "Ru": "5 La (2 at 2.52 to 2.77 and 3 at 3.36 to 3.44 Å), 3 Ga (2 at 2.55 and 1 at 2.56 Å) and 2 Ru at 3.02 Å", "Ga": "3 Ru (2 at 2.55 and 1 at 2.56 Å), 1 Ga at 2.87 Å and 4 La (2 at 3.32 and 2 at 3.38 Å)"}, "lowest_mixture_of_other_formulas": [{"formula": "La3Ru4Ga4", "space_group": "I-43m", "share_of_atoms": 0.611, "formation_energy_eV_per_atom": -0.533, "structure_is_from": "Alexandria"}, {"formula": "La5Ru3Ga2", "space_group": "I2_13", "share_of_atoms": 0.278, "formation_energy_eV_per_atom": -0.526, "structure_is_by_analogy": true}, {"formula": "LaRuGa2", "space_group": "Pnma", "share_of_atoms": 0.111, "formation_energy_eV_per_atom": -0.643, "structure_is_from": "OQMD"}], "energy_above_that_mixture_meV_per_atom": 0}, "structure": {"cell": {"a": 11.237, "b": 4.671, "c": 5.131, "beta": 104.33}, "sites": [["La", "4i", 0.1248, 0, 0.334], ["Ru", "4i", 0.1839, 0, 0.8404], ["Ga", "4i", 0.4035, 0, 0.1382]], "relaxed_in": "r²SCAN", "before_relaxation": {"source": "a calculated one from the Open Quantum Materials Database", "space_group": "C2/m", "cell": {"a": 11.181, "b": 4.693, "c": 5.179, "beta": 103.85}, "sites": [["La", "4i", 0.1243, 0, 0.326], ["Ru", "4i", 0.1849, 0, 0.8439], ["Ga", "4i", 0.4054, 0, 0.1493]]}}, "notes_on_the_results": {"notes": ["The crystal lies 58 meV per atom above another structure of this formula, one built by analogy with a form of LaScGa, in space group P4/nmm. That structure has a formation energy of −0.601 eV per atom and 23.0 Å³ per atom, and is listed with 6 atoms in its primitive cell. On its own mesh of k-points, that structure's gap is zero in r²SCAN.", "No lower state came from starting with parallel or opposed spins."]}, "run_times": {"relaxation_and_ground_state": ["The learned potential PET-MAD, first guess at the structure, which DFT may not use (6 atoms): 11 s on 4 vCPUs (AMD EPYC).", "r²SCAN single point, 8 runs (6 atoms): from 15 s (280 k-points, light settings) to 41 s (280 k-points, spin-polarised, light settings) on 4 vCPUs (Intel Xeon), summing to 3.6 min.", "r²SCAN single point, 4 runs (12 atoms, spin-polarised, light settings): from 7 s (140 k-points) to 11 s (160 k-points) on 16 vCPUs, summing to 36 s.", "r²SCAN relaxation (6 atoms, 336 k-points, 8 steps): 15 s on 16 vCPUs (AMD EPYC).", "r²SCAN single point with band energies (6 atoms, 360 k-points, bands at 506 k-points): 8 s on 16 vCPUs (AMD EPYC).", "Together these used 31 vCPU-minutes."]}}